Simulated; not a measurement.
{"formula": "Pr2Zr2O7", "space_group": "Fd-3m", "property": "refractive index and optical absorption", "method": {"name": "r²SCAN by independent particles, moved to HSE06's gap, without excitons, local fields, phonons or spin–orbit coupling", "program": "our DFT code"}, "notes": ["The 4f electrons of Pr are held in the core, so every transition from or to them is missing, and the real crystal can absorb light below these onsets.", "The remaining notes are on the crystal's structure and ground state.", "Pr is calculated as trivalent, with its 4f electrons held in the core, so their moment and levels are left out. Its PAW file is pslibrary's, regenerated with an added f projector that was set by agreement with VASP.", "Pr's filled 4f level can really lie above the anions' bands, and narrow the gap greatly.", "The gap in r²SCAN is usually too narrow, unless a real 4f level lies inside it."], "values": {"refractive_index_at_long_wavelengths": 2.03, "electronic_permittivity": 4.12, "refractive_index_at_589_nm": 2.07, "abbe_number": 40, "onset_of_direct_absorption_at_1_per_μm_eV": 5.89, "onset_above_band_gap_eV": 0.61, "onset_of_direct_absorption_at_10_per_μm_eV": 6.41, "direct_absorption_at_589_nm_per_μm": 0, "efficiency_of_an_ideal_solar_cell_0.5_μm_thick_by_direct_absorption_percent": 0.0}, "structure": {"origin_choice": 2, "cell": {"a": 10.764}, "sites": [["Pr", "16c", 0, 0, 0], ["Zr", "16d", 0.5, 0.5, 0.5], ["O", "8a", 0.125, 0.125, 0.125], ["O", "48f", 0.4171, 0.125, 0.125]], "relaxed_in": "r²SCAN", "starting_structure": "a calculated one from the Materials Project"}, "ground_state": {"method": "r²SCAN", "program": "our DFT code", "energy_above_hull_meV_per_atom": 0, "magnetic_order_without_4f_moments": "none"}, "notes_on_the_results": {"notes": ["Every transition is moved up by 1.05 eV, which makes the least direct gap 5.33 eV, as in HSE06. The band gap in HSE06 is 5.28 eV, and without phonons nothing is absorbed between the two.", "The transition across r²SCAN's least direct gap, at Γ, is weak: its Kane energy 2|p|²/m is 0.12 eV, as a mean over polarisations. That is summed over the 3 transitions within about 0.03 eV of the lowest. The first transition at that point whose mean Kane energy is 1 eV or more lies 0.71 eV higher.", "Direct absorption that is under 1 per μm, but can still matter in a thick piece, begins at the least direct gap of 5.33 eV.", "Up to 12 eV, the mean ε₂, smoothed, has peaks of 7.4 at 7.5 eV, 7.2 at 9.3 eV and 5.6 at 11.5 eV.", "The onsets share the error of HSE06's gap. In our tests on crystals other than halides to which it gave 4 to 6 eV, HSE06 missed 14 measured band gaps by 0.4 eV on average, nearly always too narrow, and 28 edges of absorption by as much, either way."], "on_the_method": {"known_error": "We have no test with 4f electrons held in the core, and in our tests on 54 other crystals with direct gaps over 1.2 eV, it missed the refractive index measured below the gap by 3% on average."}}, "run_times": {"this_property": ["Our DFT code, HSE06 single point with band energies (22 atoms, 16 k-points, bands at 2 k-points): 29 s on 16 vCPUs (AMD EPYC).", "Our DFT code, r²SCAN single point with independent-particle optics, 2 runs (22 atoms, 4×4×4 k-mesh): 13 s (1 k-point for the optics, 79 empty bands) and 2.4 min (107 empty bands) on 4 vCPUs (AMD EPYC).", "Together these used 18 vCPU-minutes."]}}